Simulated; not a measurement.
{"material": "amorphous Co₆₆Ta₁₇B₁₁Ga₆", "nominal_atomic_percent": {"B": 11.0, "Co": 66.0, "Ga": 6.0, "Ta": 17.0}, "how_its_cells_were_made": "The learned potential PET-OMat-S 1.0 cooled 4 melts of about 100 atoms (starting temperature 3600 to 4200 K) at 100 to 120 K/ps, with its pressure corrected to DFT's, to 45% of their starting temperature, and then to 300 K in a few ps. VASP, in r²SCAN at one k-point, with collinear spin from a ferromagnetic start, then relaxed each glass's atoms and volume at 0 K. So fast a quench leaves more disorder than a real glass has, and the composition may really crystallise or unmix.", "cell": "Number 3 of 4. One cell's values scatter about the glass's.", "atoms_in_the_cell": {"B": 11, "Co": 66, "Ga": 6, "Ta": 17}, "structure": {"method": "A learned potential's quench, relaxed in r²SCAN by VASP.", "cubic_cell_side_angstrom": 10.512, "positions_angstrom": {"B": [[0.47, 5.95, 0.55], [3.08, 6.12, 4.62], [3.11, 3.94, 7.86], [0.42, 4.67, 4.03], [6.05, 6.62, 3.71], [4.08, 5.46, 0.83], [0.97, 9.51, 7.86], [2.45, 8.25, 2.56], [3.42, 2.41, 6.89], [10.04, 2.64, 1.42], [1.46, 5.71, 4.92]], "Co": [[2.82, 1.17, 5.39], [4.78, 2.1, 8.35], [2.25, 5.24, 0.04], [5.63, 2.18, 0.03], [7.21, 4.89, 2.74], [9.6, 0.42, 8.09], [1.86, 7.76, 4.46], [3.39, 7.36, 0.76], [8.91, 7.04, 6.87], [8.06, 8.7, 4.83], [8.08, 7.1, 2.74], [10.03, 9.1, 6.17], [2.68, 5.27, 6.48], [4.87, 4.16, 7.03], [7.55, 7.44, 9.23], [7.5, 6.22, 4.96], [1.63, 9.81, 1.5], [4.12, 7.32, 3.37], [7.32, 8.77, 7.11], [4.87, 5.88, 5.25], [4.19, 4.01, 9.61], [9.4, 7.31, 0.51], [2.64, 1.11, 2.77], [7.03, 2.88, 7.03], [4.68, 1.9, 3.57], [7.62, 8.71, 1.16], [2.1, 9.46, 6.16], [2.55, 0.7, 7.8], [0.1, 4.87, 6.26], [4.61, 4.86, 2.96], [0.24, 3.9, 0.1], [7.37, 1.88, 4.71], [8.31, 4.73, 6.86], [9.76, 8.52, 8.62], [5.28, 8.12, 8.16], [5.73, 6.69, 1.7], [1.25, 4.9, 8.42], [1.02, 3.32, 2.59], [7.61, 5.88, 0.52], [3.92, 9.4, 1.8], [10.26, 0.84, 2.45], [0.61, 0.75, 6.43], [5.73, 8.11, 5.34], [7.75, 0.35, 2.89], [9.31, 9.18, 2.97], [8.78, 2.6, 3.04], [6.49, 2.6, 2.39], [1.49, 3.0, 6.77], [3.6, 7.66, 6.28], [6.22, 10.38, 4.8], [9.62, 3.21, 8.52], [0.48, 7.77, 2.14], [5.52, 6.2, 9.88], [2.94, 8.92, 8.54], [7.55, 1.74, 9.09], [6.17, 8.78, 2.98], [5.71, 0.05, 9.02], [5.15, 1.94, 5.85], [9.28, 0.38, 4.76], [8.19, 3.32, 0.66], [1.03, 10.48, 9.58], [8.94, 4.3, 4.58], [9.68, 1.55, 10.22], [0.99, 9.88, 3.98], [5.8, 4.34, 0.95], [1.32, 1.64, 0.86]], "Ga": [[5.69, 0.41, 1.65], [7.38, 0.58, 6.85], [9.88, 9.73, 0.63], [0.78, 1.92, 4.37], [7.88, 9.89, 9.54], [9.4, 2.5, 6.22]], "Ta": [[1.24, 7.84, 9.97], [3.34, 3.21, 1.4], [2.01, 5.78, 2.53], [2.99, 3.67, 4.54], [3.48, 0.43, 10.39], [4.64, 10.13, 6.88], [3.49, 6.34, 8.59], [1.03, 7.18, 7.04], [5.45, 8.65, 10.51], [6.34, 6.22, 7.21], [6.23, 4.01, 4.82], [9.63, 5.06, 2.11], [6.84, 4.15, 9.15], [3.78, 9.71, 4.16], [9.55, 5.74, 9.05], [1.84, 2.56, 9.24], [9.98, 6.85, 4.47]]}}, "density": {"method": "The volume that VASP's r²SCAN gave after the learned potential's quench.", "known_error": "Against 31 measured amorphous metals it was 3% high on average, and its root-mean-square error in a change was 9%.", "g_per_cm3": 10.7}}